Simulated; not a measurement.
{"formula": "GaAlAsP", "space_group": "R3m", "property": "band gap", "method": {"name": "HSE06, without phonons or spin–orbit coupling, but for the values that name the coupling", "program": "dft", "known_error": "In our tests on 150 semiconductors to which it gave 1 to 4 eV, HSE06 missed the measured gap by 0.3 eV on average, and was up to about 1 eV too narrow in ionic ones."}, "notes": ["In our tests on 16 gaps under 4 eV, HSE06 with the coupling was 0.2 eV narrower than measured on average, and it can be 1 eV narrower in an ionic crystal.", "Coordinates of k are in the reciprocal axes of the conventional cell."], "values": {"band_gap_eV": 2.1, "gap_type": "direct", "valence_top_at": "Γ", "conduction_bottom_at": "Γ", "least_direct_gap_eV": 2.1, "band_gap_with_spin_orbit_eV": 2.02}, "structure": {"cell": {"a": 3.937, "c": 19.294}, "sites": [["Ga", "3a", 0, 0, 0], ["Al", "3a", 0, 0, 0.4957], ["As", "3a", 0, 0, 0.8729], ["P", "3a", 0, 0, 0.3728]], "relaxed_in": "r²SCAN", "starting_structure": "a calculated one from the Alexandria database"}, "ground_state": {"method": "r²SCAN", "program": "dft", "energy_above_hull_meV_per_atom": 32, "band_gap_eV": 1.69, "magnetic_order": "none"}, "notes_on_the_results": {"notes": ["The conduction bands are as low at the zone-boundary point k = (0, 0.5, 1), to within 0.01 eV.", "The gap with spin–orbit coupling is HSE06's, less the 0.08 eV that the coupling takes from the gap in r²SCAN on this structure."]}, "run_times": {"this_property": ["HSE06 single point (4 atoms, 108 k-points): 7 s on 16 vCPUs (AMD EPYC).", "r²SCAN+SOC single point with band energies (4 atoms, 108 k-points, with a search for the band edges): 12 s on 16 vCPUs (AMD EPYC).", "Together these used 5.1 vCPU-minutes.", "Of these, the runs added for a study of the band edges with spin–orbit coupling used 3.2 vCPU-minutes."]}}